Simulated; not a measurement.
{"step": "Al(CH3CH(CH2)CH3)3* + TiBr4* → Al(CH3CH(CH2)CH3)3Br* + TiBr3*", "abbreviations": {"CH3CH(CH2)CH3": "isobutyl, C4H9"}, "face": "γ-TiAl(110)", "about": "Part of a network of reactions for the thermal atomic layer deposition of TiAl on itself. The slab was cut from the crystal at rev-vdW-DF2's lattice (a = 2.808, c = 4.064 Å), and is 8.4 Å thick, with its lowest 57% of atoms held and Al outermost. Its indices are those of the usual four-atom cell, whose a is √2 times that one. In rev-vdW-DF2 it had the lowest surface energy, by only 1 to 3%, of 8 endings of 5 low-index faces that aren't polar, each in its smallest cell, at chemical potentials midway between those of the film's equilibria with its two neighbouring solids. In rev-vdW-DF2's tests of this slab with Cl, CO and an adatom, a finer k-mesh than the energies' moved an energy of adsorption by up to 0.02 eV (1.3%), a wider cell (where the site was the same) by 0.02 eV (1.4%), and more held layers by 0.09 eV (6.0%), where the percentages are of those energies' mean size. The film is taken to be this form of the crystal, though it may grow in another, or be amorphous. The clean slab has no moment in rev-vdW-DF2, but r²SCAN+rVV10 has a magnetic state that is 5 meV an atom lower, which isn't used.", "method": "Plane-wave PAW DFT in our DFT code. rev-vdW-DF2 made the structures and vibrations, from starts that learned potentials proposed, and r²SCAN+rVV10, optB88-vdW and RPBE are single points on those structures. optB88-vdW is close kin to rev-vdW-DF2, so their agreement shows little, and RPBE has no dispersion, so it binds large fragments too weakly. A star marks what is adsorbed. Each fragment is alone in its cell on a clean face, where a film that grows is crowded and rough. Energies are electronic, with no zero-point energy unless they say so. The slab is Al64Ti48, with its lowest 64 atoms held, in a cell of 1.83 nm² by 30 Å, with a dipole correction. Its k-mesh is 2×2 shifted for structures and 2×2 shifted for energies, which are extrapolated from a Gaussian smearing of 0.2 eV. Each energy had a search for lower electronic states. rev-vdW-DF2's also tested for a magnet, and the other methods have spin only where it found one. Wavenumbers are with the slab held still, so by the reduced mass the stretch of a bond to one of its atoms is too low, by up to about half where that atom is much the lighter. Reactants and products are each at their lowest found, and apart, from runs that aren't among those timed here. For a metal complex that any cycle doses, a whole silane, H2, O2, O3 and N2O, that is only among the forms in which it lands from the gas. Atoms count as bonded within 1.22 times the sum of their covalent radii plus 0.1 Å, and hollows of different stacking aren't told apart.", "search": "The learned potential PET-MAD began 36 scans and 80 guesses with the bonds half made, and refined the lowest. Another learned potential climbed from 32 copies of the lowest tops. DFT tried 1 of the lowest paths, and a lower one may exist. Moves between sites and conformers are taken to be faster than the step. One calculator jumped between all these structures, which is the likely cause of any warning on its trajectory's energy.", "known_errors": ["Against 15 barriers of small molecules on Ru, Rh, Ir and NiAl, derived from measurements (three are those of functionals that match molecular beams, one of them RPBE), the mean absolute error was 0.41 eV (46% of the mean size) in rev-vdW-DF2, 0.50 (55%) in r²SCAN+rVV10, 0.35 (39%) in optB88-vdW and 0.16 (18%) in RPBE. On average rev-vdW-DF2 put the 7 from the gas 0.56 eV (77%) too low, the 5 splittings on the surface 0.29 eV (31%) too low and the 3 recombinations 0.28 eV (22%) too high. In rev-vdW-DF2, 29 differences between them of over 0.2 eV (0.87 on average) were 58% off, and 86% had the right sign. So rev-vdW-DF2 missed our pass mark (0.2 eV and 25%, with differences under 50% off and 85% right in sign). RPBE met it. Trends between faces are barely tested. No measured case had a halogen, a precursor or a large ligand, or was on Mo or a silicide.", "In all 26 whole reactions that were checked against tabulated enthalpies (of metal halides, carbonyls and RuO₄), all four methods put the way from the gaseous precursor to the film too far uphill, by a mean 1.6 to 1.9 eV a molecule (47% to 57% of the mean size). Their spread doesn't show this error, and how it's shared among the steps is unknown.", "A random 162 steps were searched again on PET-MAD alone, about three times as hard and from another seed. In rev-vdW-DF2 its top was over 0.1 eV lower (about 14% of a typical barrier) in 24, and that much higher in 11. Only 10 of the lower ones were converged saddles that lead to the products, and those were at most 0.5 eV lower.", "As a test of the program alone, VASP made r²SCAN+rVV10 single points on the same structures for 1099 steps of smaller fragments without spin. Its barriers differed from our DFT code's by a mean 0.004 eV (0.6% of their mean size), and by at most 0.03."], "outcome": "The top is a saddle that was converged on DFT's forces, with a negative curvature along its mode. DFT relaxations from its two sides gave the structures before and after it. Those could stop at 0.05 eV/Å, so either may be a shelf and no true minimum. It's the highest point of a path of several stages, not all of which DFT followed.", "top_above_the_reactants_eV": {"rev-vdW-DF2": 0.57, "r²SCAN+rVV10": 0.79, "optB88-vdW": 0.38, "RPBE": 0.36, "range": "0.43 eV, 82% of their mean size (0.41 eV without RPBE)"}, "reaction_energy_eV": {"rev-vdW-DF2": 0.16, "r²SCAN+rVV10": 0.34, "optB88-vdW": 0.01, "RPBE": -0.29, "range": "0.63 eV, 315% of their mean size (0.33 eV without RPBE)", "signs": "differ, but only by RPBE's"}, "rates": {"about": "By transition-state theory, at kT/h over the highest in free energy of the top and the two sides, with no tunnelling, diffusion or count of equivalent paths. Where two fragments meet, a constant is per site, and is to be multiplied by both coverages. The adsorbate's atoms vibrate harmonically on a rigid slab, with imaginary modes and those under 50 cm⁻¹ raised to that, which understates the entropy of what is loosely bound.", "°C": [200, 300, 400], "forward": {"rev-vdW-DF2_zero_point_change_to_the_top_eV": -0.04, "rev-vdW-DF2_prefactor_over_the_top_at_300_°C_per_s": "6.6e+13", "log10_rate_constant_per_s": {"rev-vdW-DF2": [8.2, 9.2, 9.9], "r²SCAN+rVV10": [5.8, 7.3, 8.3], "optB88-vdW": [10.2, 10.8, 11.3], "RPBE": [10.4, 11.0, 11.5], "range": [4.6, 3.7, 3.2], "range_without_RPBE": [4.4, 3.5, 3.0]}}, "backward": {"rev-vdW-DF2_zero_point_change_to_the_top_eV": 0.0, "rev-vdW-DF2_prefactor_over_the_top_at_300_°C_per_s": "2.2e+12", "log10_rate_constant_per_s": {"rev-vdW-DF2": [8.0, 8.7, 9.3], "r²SCAN+rVV10": [7.5, 8.4, 9.0], "optB88-vdW": [8.4, 9.1, 9.6], "RPBE": [5.5, 6.7, 7.6], "range": [2.9, 2.4, 2.0], "range_without_RPBE": [0.9, 0.7, 0.6]}}}, "in_rev-vdW-DF2": {"apart": {"Al(CH3CH(CH2)CH3)3*": "Al to 2 Al and 1 Ti; C to 1 Al (×2)", "TiBr4*": "Ti to 4 Al and 1 Ti; Br to 1 Al (×4)", "Al(CH3CH(CH2)CH3)3Br*": "Br to 1 Al", "TiBr3*": "Ti to 4 Al and 1 Ti; Br to 1 Al (×3)"}, "along_the_path": {"before": {"eV_against_the_top_on_the_structures_mesh": -0.28, "parting_Ti41–Br42_Å": 2.66, "forming_Al1–Br42_Å": 2.93, "bonded": "Ti to 4 Al and 1 Ti; Br to 1 Al (×4)"}, "top": {"eV_against_the_top_on_the_structures_mesh": 0.0, "parting_Ti41–Br42_Å": 3.26, "forming_Al1–Br42_Å": 2.77, "bonded": "Ti to 4 Al and 1 Ti; Br to 2 Al; Br to 1 Al (×3)"}, "after": {"eV_against_the_top_on_the_structures_mesh": -0.29, "parting_Ti41–Br42_Å": 4.82, "forming_Al1–Br42_Å": 2.64, "bonded": "Ti to 4 Al and 1 Ti; Br to 1 Al (×4)"}}, "at_the_top": {"bonds_to_the_slab_Å": {"Ti41–Ti(s)": [2.74], "Ti41–Al(s)": [2.9, 2.97, 2.97, 3.0], "Br42–Al(s)": [2.75, 2.95], "Br43–Al(s)": [2.56], "Br44–Al(s)": [2.56], "Br45–Al(s)": [2.52]}, "own_bonds_Å": {"Al1–C2": 2.01, "C2–C5": 1.54, "C5–C7": 1.53, "C5–C11": 1.53, "Al1–C15": 2.0, "C15–C18": 1.53, "C18–C20": 1.53, "C18–C24": 1.53, "Al1–C28": 1.99, "C28–C31": 1.54, "C31–C33": 1.53, "C31–C37": 1.53, "Al1–Br42": 2.77, "Ti41–Br43": 2.57, "Ti41–Br44": 2.56, "Ti41–Br45": 2.56}, "bader_charge_e": -1.77, "bader_charges_e": {"Al1": 2.22, "C2": -0.64, "C5": 0.09, "C7": 0.02, "C11": 0.02, "C15": -0.63, "C18": 0.09, "C20": 0.02, "C24": 0.02, "C28": -0.67, "C31": 0.09, "C33": 0.03, "C37": 0.02, "Ti41": 1.13, "Br42": -0.76, "Br43": -0.69, "Br44": -0.68, "Br45": -0.69}, "work_function_eV": {"clean": 4.27, "with_it": 4.69}, "d_band_centre_of_the_bonded_atoms_when_clean_eV": 1.13, "moment_of_the_cell_μB": 0.21, "largest_move_of_a_slab_atom_Å": 0.16, "wavenumbers_cm-1": "37i 29 34 35 38 41 44 50 55 58 61 67 70 72 74 81 88 89 95 102 108 110 118 119 126 134 145 172 193 206 224 231 239 250 255 256 265 277 282 298 336 344 373 381 388 399 415 417 555 588 612 642 665 691 801 809 812 894 895 895 922 924 932 933 937 938 976 978 1001 1022 1035 1053 1119 1123 1145 1150 1155 1162 1173 1178 1191 1293 1294 1298 1299 1304 1308 1340 1341 1344 1346 1352 1363 1365 1367 1393 1425 1427 1432 1434 1435 1438 1444 1446 1448 1449 1450 1454 2741 2824 2850 2867 2873 2877 2883 2886 2902 2908 2913 2917 2921 2925 2927 2966 2972 2976 2977 2981 2988 2989 2990 2995 2997 3002 3009", "structure_Å": "Al1 0.00 0.00 4.00; C2 1.33 1.27 3.20; H3 0.84 2.04 2.56; H4 1.90 0.62 2.50; C5 2.30 1.97 4.18; H6 2.59 1.24 4.96; C7 3.58 2.43 3.49; H8 4.28 2.92 4.19; H9 4.12 1.58 3.02; H10 3.35 3.15 2.68; C11 1.62 3.15 4.88; H12 0.68 2.86 5.36; H13 1.39 3.94 4.14; H14 2.28 3.59 5.64; C15 0.47 -1.86 3.42; H16 0.25 -1.94 2.32; H17 1.58 -1.89 3.48; C18 -0.13 -3.06 4.14; H19 0.02 -2.92 5.23; C20 -1.64 -3.17 3.89; H21 -2.17 -2.27 4.24; H22 -1.84 -3.28 2.81; H23 -2.07 -4.04 4.40; C24 0.57 -4.37 3.75; H25 1.65 -4.32 3.94; H26 0.43 -4.57 2.68; H27 0.16 -5.23 4.31; C28 -0.74 0.15 5.84; H29 -0.11 0.86 6.43; H30 -0.54 -0.84 6.28; C31 -2.22 0.50 6.09; H32 -2.85 -0.08 5.39; C33 -2.65 0.12 7.51; H34 -2.52 -0.95 7.70; H35 -3.71 0.37 7.69; H36 -2.05 0.67 8.26; C37 -2.49 1.98 5.84; H38 -1.92 2.61 6.55; H39 -2.18 2.28 4.82; H40 -3.55 2.23 5.95; Ti41 -3.59 3.20 1.57; Br42 -2.26 0.35 2.42; Br43 -5.66 2.12 2.64; Br44 -4.44 5.43 2.49; Br45 -1.35 3.91 2.60; Ti(s) -3.66 3.27 -1.16; Al(s) -6.06 2.33 0.12; Al(s) -3.60 5.79 0.10; Al(s) -3.82 0.73 -0.06; Al(s) -1.28 4.15 0.09; Al(s) -1.49 -0.84 0.06"}}, "notes": ["Whatever has over nine atoms other than H is in a wider cell than the rest. Each energy is taken against its own cell's clean slab."], "doubts": ["Some of these results are doubtful; see the notes after them."], "notes_on_the_results": {"doubts": ["TiBr3* has a moment, but r²SCAN+rVV10 would make the whole slab a magnet. So that method ran without spin, and its energy includes rev-vdW-DF2's change with spin, of -0.00 eV.", "TiBr3* has a moment in RPBE that differs from rev-vdW-DF2's by over 2 μB, so that energy may include the slab's own magnetism.", "The top has a moment, but r²SCAN+rVV10 would make the whole slab a magnet. So that method ran without spin, and its energy includes rev-vdW-DF2's change with spin, of -0.00 eV.", "The top has a moment in RPBE that differs from rev-vdW-DF2's by over 2 μB, so that energy may include the slab's own magnetism."]}, "run_times": ["a search for a fragment's poses with the learned potential PET-MAD (152 atoms): 2,538 s on 16 vCPUs (AMD EPYC).", "a search for a step's saddles with the learned potential PET-MAD (157 atoms): 6,574 s on 16 vCPUs (Intel Xeon).", "rev-vdW-DF2 search for a saddle and its ends in our DFT code, with the learned potential PET-MAD choosing the steps (157 atoms): 4,984 s on 16 vCPUs (AMD EPYC).", "rev-vdW-DF2 relaxation of a slab in our DFT code (112 atoms): 58 s on 16 vCPUs (AMD EPYC).", "rev-vdW-DF2 single point on a slab in our DFT code, with a search for lower electronic states, 4 runs (112 to 157 atoms): 33 to 887 s each on 16 vCPUs (AMD EPYC).", "r²SCAN+rVV10 single point on a slab in our DFT code, with a search for lower electronic states, 2 runs (112 to 157 atoms): 129 to 185 s each on 16 vCPUs (AMD EPYC).", "optB88-vdW single point on a slab in our DFT code, with a search for lower electronic states, 2 runs (112 to 157 atoms): 51 to 1,029 s each on 16 vCPUs (AMD EPYC).", "RPBE single point on a slab in our DFT code, with a search for lower electronic states, 2 runs (112 to 157 atoms): 94 to 1,114 s each on 16 vCPUs (AMD EPYC, Intel Xeon).", "searches for saddles and their ends with a learned potential, and not DFT (157 atoms): 39 s on one shared H100.", "rev-vdW-DF2 force constants of an adsorbate by finite differences in our DFT code, 8 runs (157 atoms): 820 to 3,141 s each on 16 vCPUs (AMD EPYC, Intel Xeon)."]}